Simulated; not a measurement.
{"formula": "C14H14Cl2CuN2O", "space_group": "P2_1", "property": "Bader charges", "method": {"name": "r²SCAN+rVV10, with Bader's analysis of the density", "program": "our DFT code", "known_error": "In our tests on over 100 crystals, our DFT code's and VASP's mean charges of an element differed by 0.01 e in the median, and by about 0.3 e at most, in perchlorates, where our DFT code's match a calculation with all the electrons."}, "notes": ["Sites are numbered by element in the order of the structure's list, and are given only where an element's atoms differ by 0.05 e or more.", "A Bader charge is not an oxidation state: in a salt it's usually smaller, and in an alloy it also counts how the atoms share the space.", "Our own script averages the atoms' charges, and gives any maximum of the density on a bond between two like atoms of a non-metal or metalloid to those atoms.", "The remaining notes are on the crystal's structure and ground state.", "r²SCAN binds monovalent Cu in oxides too weakly against divalent Cu and the metal, by about 0.1 eV for each Cu atom in our test against measurement. So it makes Cu₂O unstable against CuO and Cu, though the real one is stable. r²SCAN binds monovalent Cu in halides too weakly against divalent Cu and the metal, by 0.3 to 0.5 eV for each Cu atom in our tests against measurement. So it makes the real CuCl, CuBr and CuI unstable, and halides with less Cu too stable.", "Without a U, the gap in r²SCAN+rVV10 of a compound with moments on an open d shell can be several times too narrow.", "r²SCAN+rVV10 can choose the wrong magnetic order, or give one to a crystal that really has none."], "structure": {"cell": {"a": 9.326, "b": 7.923, "c": 9.724, "beta": 104.88}, "sites": [["N", "2a", 0.1479, -0.0011, 0.3863], ["N", "2a", 0.1863, 0.0732, 0.1261], ["H", "2a", 0.0204, 0.3924, 0.3593], ["H", "2a", 0.1154, 0.1656, 0.7802], ["H", "2a", 0.1455, 0.6519, 0.1982], ["H", "2a", 0.2447, 0.4441, 0.5544], ["H", "2a", 0.2416, 0.884, 0.7272], ["H", "2a", 0.3176, 0.5997, 0.0455], ["H", "2a", 0.3338, 0.0425, 0.6533], ["H", "2a", 0.3539, 0.5234, 0.8077], ["H", "2a", 0.34, 0.8316, 0.5998], ["H", "2a", 0.3742, 0.1754, 0.8898], ["H", "2a", 0.4195, -0.0034, 0.0031], ["H", "2a", 0.4314, 0.2011, 0.0771], ["H", "2a", 0.448, 0.499, 0.4688], ["H", "2a", 0.4917, 0.6864, 0.4571], ["Cu", "2a", 0.3408, 0.0712, 0.3074], ["C", "2a", 0.0102, 0.4314, 0.4632], ["C", "2a", 0.0257, 0.0233, 0.278], ["C", "2a", 0.046, 0.0634, 0.1405], ["C", "2a", 0.052, 0.6289, 0.1075], ["C", "2a", 0.0788, 0.5908, 0.975], ["C", "2a", 0.0916, 0.1359, 0.8808], ["C", "2a", 0.12, 0.5081, 0.7062], ["C", "2a", 0.1351, 0.4599, 0.5714], ["C", "2a", 0.1318, 0.9536, 0.5134], ["C", "2a", 0.2113, 0.1088, 0.0004], ["C", "2a", 0.2244, 0.578, 0.9544], ["C", "2a", 0.244, 0.5374, 0.8245], ["C", "2a", 0.2688, 0.9263, 0.6303], ["C", "2a", 0.3677, 0.1215, 0.9909], ["O", "2a", 0.4891, 0.5978, 0.5274], ["Cl", "2a", 0.3228, 0.3618, 0.3011], ["Cl", "2a", 0.4447, 0.818, 0.2644]], "relaxed_in": "r²SCAN+rVV10", "starting_structure": "a measured one from the Crystallography Open Database"}, "values": {"mean_charges_e": {"N": -1.31, "H": 0.15, "Cu": 1.1, "C": 0.14, "O": -1.22, "Cl": -0.66}, "charges_of_unlike_sites_e": {"H1": 0.08, "H2": 0.07, "H3": 0.11, "H4": 0.11, "H5": 0.03, "H6": 0.1, "H7": 0.05, "H8": 0.09, "H9": 0.07, "H10": 0.06, "H11": 0.06, "H12": 0.05, "H13": 0.61, "H14": 0.62, "C1": -0.03, "C2": 0.52, "C3": 0.51, "C4": -0.02, "C5": 0.01, "C6": -0.02, "C7": -0.01, "C8": -0.04, "C9": 0.58, "C10": 0.58, "C11": -0.03, "C12": -0.04, "C13": -0.03, "C14": -0.03}, "mean_basin_volumes_Å3": {"N": 13.2, "H": 5.8, "Cu": 10.9, "C": 10.4, "O": 15.9, "Cl": 31.2}}, "ground_state": {"method": "r²SCAN+rVV10", "program": "our DFT code", "energy_above_hull_meV_per_atom": 173, "magnetic_order": "antiferromagnetic"}, "run_times": {"this_property": ["Our DFT code, r²SCAN+rVV10 single point with Bader charges (68 atoms, 60 k-points, spin-polarised): 6.9 min on 16 vCPUs (Intel Xeon)."]}}